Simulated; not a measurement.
{"material": "amorphous SiO₂/largely crystalline HfO₂ with an oxide layer of 75% Gd and 25% Zr", "family": "dipole layers between amorphous silica and largely crystalline hafnia", "design": {"dopant": "Zr", "codopant": "Gd", "share": 75}, "added_cations_1e14_per_cm2": {"Gd": 5.44, "Zr": 1.81}, "method": "Learned potentials made this structure. NEP89 quenched the two films, and PET-MAD relaxed them, and then, with every mass set to 25 u, melted the middle of the stack at 5000 K, held it at 3200 K for 4.5 ps, cooled it to 1400 K in 9 ps and then to 100 K, and relaxed it. r²SCAN in VASP at 420 eV (PAW, Γ point, dipole correction) then relaxed it for up to 12 steps, towards 0.12 eV/Å. Atoms tagged 0 stayed where the potentials put them, and those tagged 2 moved as one body. A threshold shift is the vacuum step of a blank, which is the same stack with a layer of HfO₂, less this stack's. The learned potential is poor for open 4f shells, so it melted Y in place of Gd, and only the DFT relaxation tells the two apart. There Gd is trivalent, with its 4f electrons held in the core, so their levels are left out of the gap. Our DFT code has no PAW file of Eu, Gd or Yb with 4f in the core, so VASP calculated these cells. The undoped ones are our DFT code's.", "check_against_measurements": "This method missed its check: for six elements, differences between mean shifts were 0.32 V off, where 0.25 was allowed and predicting no change gives 0.44. That supports a large change's direction, and not its size. The other quantities are unchecked. Measured with Gd alone, in other stacks: about −0.35 V from a cap of unknown dose, though +0.11 V without the gate's silicon overlayer (Caraveo-Frescas et al., Applied Physics Letters, 2012). No measured shift was compared for Zr.", "limits": "There is no silicon channel, gate metal or fixed charge, and the layer was put at the interface by hand. The potentials have no explicit long-range electrostatics. PET-MAD's energies favour large dipoles more than r²SCAN's do, so it probably exaggerates differences between layers. The slab's free faces can set its gap. The melt's height is fixed by an assumed volume for each oxide, which the added thickness mostly repeats.", "note": "This is one small glass. Its step scatters from glass to glass by 0.6 to 1.2 V, depending on the layer, so only the mean of many is a prediction. A state's shares are of its weight inside VASP's PAW spheres, and another division would give other shares.", "zero_of_the_shifts": "The blank only adds HfO₂ to HfO₂, which should shift nothing, yet its vacuum step lies 0.26 ± 0.05 V from that of the stack with no layer, for an unknown cause. So the zero of these shifts is unsure by about that much, and those from the blank were mostly more negative than the measured ones. This layer's mean shift is negative from the blank and positive from the stack with no layer, so the calculation doesn't show which way it moves a threshold.", "threshold_shift_of_all_cells_V": {"mean": -0.244, "standard_error": 0.07, "cells": 128, "mean_from_the_stack_with_no_layer": 0.021}, "r2SCAN": {"vacuum_step_hafnia_less_silica_eV": -0.775, "slab_gap_eV": 4.311, "highest_filled_state_shares": {"O": 0.95, "Si": 0.0, "Hf": 0.05, "Gd": 0.0, "Zr": 0.0}, "lowest_empty_state_shares": {"O": 0.18, "Si": 0.01, "Hf": 0.04, "Gd": 0.09, "Zr": 0.68}, "threshold_shift_V": -0.852, "largest_force_left_eV_per_angstrom": 0.093, "dopants": {"Gd": {"effective_coordination_number": 5.18, "oxygen_bond_angstrom": 2.28, "share_of_its_oxygens_on_Si": 0.36, "share_of_its_oxygens_on_Hf": 0.61}, "Zr": {"effective_coordination_number": 4.04, "oxygen_bond_angstrom": 2.001, "share_of_its_oxygens_on_Si": 0.5, "share_of_its_oxygens_on_Hf": 0.25}}, "Si_O_Si_bridges": 43, "oxygens_on_one_Si": 10, "O_O_bonds": 0}, "structure_from_the_learned_potentials": {"cell_angstrom": [10.5, 10.5, 29.0], "elements": "O O O Si O Si Si Si O O O O O O Si O Si Si O O O O O O Si O Si O O Si Si Si O Si O O O Si Si O O O O O O O O Si O O O Si O Si O O O O O O Si O Si O Si O Si O Si O Si O O O O O O O Hf O O O O O O Hf Hf Hf O Hf O Hf O O Hf O O O O O O O O O O Hf O O Hf O O O O Hf O Hf Hf O O O O Hf O Hf O O Hf O O O Hf Hf O O Hf Hf Hf Hf O Hf Hf O O Hf O O O O Gd Gd O Zr O O O O O O Gd Gd O O Gd Zr Gd", "tags": "101000111111111001111000110001010101111100111011101011100000001001110000112112112122122211111222121211211222112211112222212112211111212222212221111111111111111111111", "positions_angstrom": [[4.979, 7.783, 11.161], [4.009, 0.845, 5.625], [1.081, 3.722, 12.421], [4.506, 9.771, 5.74], [3.148, 3.468, 6.092], [2.521, 4.906, 6.688], [3.621, 5.035, 9.623], [9.003, 2.989, 9.136], [1.793, 10.424, 12.149], [1.147, 6.731, 15.024], [7.839, 2.778, 14.395], [9.399, 8.36, 12.394], [2.611, 5.95, 10.483], [7.337, 5.352, 14.36], [6.767, 2.531, 11.279], [4.399, 2.02, 7.985], [7.486, 9.611, 5.931], [4.132, 2.094, 9.6], [3.483, 1.944, 12.694], [3.182, 0.933, 10.188], [7.042, 9.26, 11.8], [7.993, 0.663, 5.79], [10.472, 0.589, 6.174], [8.596, 8.468, 5.517], [5.531, 9.32, 11.22], [7.401, 6.897, 10.787], [9.773, 7.464, 6.072], [3.448, 8.718, 5.028], [9.188, 4.302, 8.202], [3.181, 0.606, 11.795], [3.411, 1.947, 6.687], [7.669, 4.158, 13.401], [0.634, 7.739, 5.183], [10.309, 4.147, 11.519], [2.069, 1.305, 7.345], [0.912, 7.93, 9.938], [1.561, 7.311, 12.449], [8.259, 8.282, 11.281], [2.303, 6.993, 13.907], [7.681, 3.017, 10.044], [2.666, 6.396, 5.98], [0.243, 10.16, 8.57], [9.681, 0.985, 13.745], [3.386, 3.49, 10.025], [3.214, 5.642, 13.829], [9.349, 5.873, 6.0], [5.703, 9.836, 9.671], [1.266, 6.73, 10.948], [8.911, 8.762, 9.845], [8.902, 1.745, 8.068], [5.46, 2.023, 10.521], [9.834, 4.478, 6.713], [5.155, 5.37, 10.079], [8.064, 1.218, 13.755], [10.176, 3.092, 10.279], [1.863, 9.152, 6.868], [10.144, 7.732, 7.649], [6.03, 9.548, 5.158], [9.42, 3.087, 5.908], [0.948, 4.583, 6.862], [9.185, 1.55, 6.468], [3.348, 5.159, 8.046], [5.873, 6.817, 10.195], [7.209, 9.273, 7.494], [2.166, 7.961, 5.754], [7.456, 1.388, 12.245], [10.282, 8.649, 9.004], [9.032, 4.172, 12.519], [1.078, 0.036, 7.23], [4.611, 9.432, 7.337], [5.838, 8.989, 8.292], [5.655, 7.423, 8.68], [0.516, 2.48, 18.477], [2.892, 8.445, 14.287], [1.662, 4.301, 23.919], [5.197, 0.648, 16.53], [8.266, 7.801, 19.756], [4.1, 0.792, 23.969], [9.766, 0.808, 18.559], [8.364, 2.612, 18.119], [1.697, 2.554, 21.963], [8.335, 5.741, 17.95], [1.66, 0.801, 23.916], [6.913, 7.795, 23.92], [0.536, 0.726, 20.315], [5.538, 4.295, 22.446], [0.29, 4.297, 22.444], [8.206, 6.044, 23.544], [0.521, 4.344, 20.23], [7.245, 2.57, 19.914], [3.354, 2.55, 18.231], [1.84, 6.038, 19.783], [5.77, 6.143, 18.385], [4.103, 4.294, 23.97], [5.538, 0.793, 22.447], [9.351, 0.796, 23.972], [3.256, 9.566, 17.977], [1.699, 9.545, 21.962], [5.304, 8.11, 16.395], [9.354, 4.296, 23.97], [0.404, 9.59, 18.289], [0.582, 7.755, 20.28], [9.67, 2.548, 22.154], [3.018, 0.718, 20.0], [8.362, 4.3, 20.065], [8.204, 9.543, 23.545], [9.674, 9.549, 22.156], [4.421, 2.543, 22.156], [7.195, 9.565, 19.904], [3.056, 4.342, 19.992], [6.948, 6.046, 21.961], [9.672, 6.046, 22.15], [3.048, 7.763, 19.845], [4.57, 4.267, 18.514], [5.759, 7.817, 20.298], [9.755, 4.215, 18.438], [8.203, 2.546, 23.547], [4.423, 9.542, 22.154], [6.949, 9.54, 21.963], [6.913, 4.298, 23.917], [1.662, 7.794, 23.913], [4.509, 0.807, 18.646], [1.699, 6.042, 21.958], [6.842, 9.505, 16.502], [0.541, 5.94, 18.141], [4.423, 6.043, 22.154], [0.287, 0.799, 22.446], [5.791, 9.519, 18.436], [5.775, 0.75, 20.324], [5.801, 4.31, 20.234], [1.774, 9.488, 19.782], [1.964, 2.548, 19.85], [9.354, 7.794, 23.966], [8.344, 0.823, 20.09], [0.29, 7.795, 22.442], [5.541, 7.793, 22.447], [2.954, 6.043, 23.542], [2.953, 2.545, 23.545], [4.103, 7.793, 23.97], [7.223, 6.022, 19.829], [2.954, 9.542, 23.544], [6.946, 2.544, 21.964], [6.91, 0.794, 23.917], [4.553, 7.81, 18.531], [8.056, 7.962, 16.27], [5.83, 2.436, 18.477], [8.194, 9.899, 18.016], [3.245, 5.89, 17.928], [3.398, 9.897, 15.772], [9.558, 7.79, 18.001], [9.697, 1.038, 16.536], [0.303, 1.967, 15.338], [7.309, 0.318, 14.889], [6.477, 3.755, 12.335], [5.556, 4.199, 16.598], [10.378, 3.872, 16.4], [4.508, 10.177, 12.101], [1.558, 0.386, 15.157], [6.717, 6.157, 16.259], [1.679, 5.131, 16.317], [0.056, 5.649, 10.96], [2.125, 3.261, 15.068], [6.725, 2.411, 16.458], [2.792, 3.678, 13.308], [0.529, 9.465, 13.435]]}, "structure_after_r2SCAN": {"cell_angstrom": [10.5, 10.5, 29.0], "elements": "O O O Si O Si Si Si O O O O O O Si O Si Si O O O O O O Si O Si O O Si Si Si O Si O O O Si Si O O O O O O O O Si O O O Si O Si O O O O O O Si O Si O Si O Si O Si O Si O O O O O O O Hf O O O O O O Hf Hf Hf O Hf O Hf O O Hf O O O O O O O O O O Hf O O Hf O O O O Hf O Hf Hf O O O O Hf O Hf O O Hf O O O Hf Hf O O Hf Hf Hf Hf O Hf Hf O O Hf O O O O Gd Gd O Zr O O O O O O Gd Gd O O Gd Zr Gd", "tags": "101000111111111001111000110001010101111100111011101011100000001001110000112112112122122211111222121211211222112211112222212112211111212222212221111111111111111111111", "positions_angstrom": [[4.981, 7.694, 11.151], [4.009, 0.845, 5.625], [1.142, 3.703, 12.274], [4.506, 9.771, 5.74], [3.148, 3.468, 6.092], [2.521, 4.906, 6.688], [3.613, 4.977, 9.611], [8.982, 2.98, 9.106], [1.782, 10.22, 12.059], [0.974, 6.847, 14.932], [7.863, 2.609, 14.191], [9.358, 8.125, 12.363], [2.613, 5.906, 10.451], [7.372, 5.206, 14.202], [6.738, 2.467, 11.15], [4.399, 2.02, 7.985], [7.486, 9.611, 5.931], [4.072, 2.037, 9.581], [3.414, 1.779, 12.662], [3.147, 0.845, 10.138], [7.041, 9.132, 11.812], [7.993, 0.663, 5.79], [10.472, 0.589, 6.174], [8.596, 8.468, 5.517], [5.538, 9.23, 11.219], [7.397, 6.796, 10.714], [9.773, 7.464, 6.072], [3.448, 8.718, 5.028], [9.188, 4.302, 8.202], [3.141, 0.456, 11.735], [3.411, 1.947, 6.687], [7.708, 4.015, 13.259], [0.634, 7.739, 5.183], [10.338, 4.075, 11.406], [2.069, 1.305, 7.345], [0.917, 7.896, 9.888], [1.459, 7.154, 12.368], [8.24, 8.155, 11.243], [2.174, 6.931, 13.827], [7.625, 3.045, 9.946], [2.666, 6.396, 5.98], [0.243, 10.16, 8.57], [9.616, 0.8, 13.521], [3.335, 3.436, 10.014], [3.0, 5.528, 13.924], [9.349, 5.873, 6.0], [5.714, 9.796, 9.689], [1.231, 6.648, 10.847], [8.904, 8.733, 9.847], [8.902, 1.745, 8.068], [5.411, 1.963, 10.456], [9.834, 4.478, 6.713], [5.151, 5.298, 10.038], [8.01, 1.046, 13.532], [10.166, 2.976, 10.22], [1.863, 9.152, 6.868], [10.144, 7.732, 7.649], [6.03, 9.548, 5.158], [9.42, 3.087, 5.908], [0.948, 4.583, 6.862], [9.185, 1.55, 6.468], [3.348, 5.159, 8.046], [5.864, 6.745, 10.156], [7.209, 9.273, 7.494], [2.166, 7.961, 5.754], [7.434, 1.272, 12.022], [10.275, 8.647, 9.0], [9.076, 4.069, 12.407], [1.078, 0.036, 7.23], [4.611, 9.432, 7.337], [5.838, 8.989, 8.292], [5.655, 7.423, 8.68], [0.362, 2.277, 18.103], [2.867, 8.346, 14.072], [1.472, 4.089, 23.575], [5.105, 0.494, 16.281], [8.052, 7.6, 19.419], [3.911, 0.58, 23.624], [9.581, 0.62, 18.257], [8.213, 2.429, 17.86], [1.507, 2.343, 21.618], [8.145, 5.521, 17.662], [1.471, 0.589, 23.571], [6.724, 7.584, 23.575], [0.362, 0.553, 19.981], [5.349, 4.083, 22.101], [0.101, 4.086, 22.099], [8.017, 5.832, 23.199], [0.344, 4.112, 19.903], [7.084, 2.384, 19.612], [3.194, 2.329, 17.94], [1.674, 5.846, 19.476], [5.567, 5.938, 18.1], [3.914, 4.082, 23.625], [5.348, 0.582, 22.102], [9.162, 0.585, 23.627], [3.105, 9.399, 17.72], [1.509, 9.334, 21.617], [5.152, 7.958, 16.121], [9.165, 4.084, 23.625], [0.248, 9.436, 17.977], [0.396, 7.562, 19.938], [9.48, 2.337, 21.809], [2.843, 0.524, 19.706], [8.184, 4.112, 19.778], [8.015, 9.332, 23.2], [9.485, 9.337, 21.811], [4.232, 2.332, 21.812], [7.03, 9.374, 19.589], [2.867, 4.137, 19.657], [6.759, 5.835, 21.616], [9.483, 5.835, 21.806], [2.852, 7.573, 19.517], [4.391, 4.06, 18.215], [5.562, 7.619, 19.978], [9.579, 4.025, 18.151], [8.014, 2.334, 23.202], [4.234, 9.331, 21.809], [6.76, 9.329, 21.618], [6.724, 4.086, 23.572], [1.473, 7.583, 23.569], [4.355, 0.621, 18.383], [1.51, 5.831, 21.613], [6.691, 9.336, 16.221], [0.359, 5.734, 17.876], [4.234, 5.832, 21.809], [0.098, 0.588, 22.102], [5.632, 9.324, 18.137], [5.608, 0.545, 20.009], [5.622, 4.112, 19.917], [1.611, 9.303, 19.46], [1.778, 2.338, 19.514], [9.165, 7.582, 23.622], [8.169, 0.632, 19.793], [0.101, 7.583, 22.097], [5.352, 7.581, 22.102], [2.765, 5.831, 23.197], [2.764, 2.334, 23.2], [3.914, 7.581, 23.626], [7.038, 5.815, 19.512], [2.765, 9.331, 23.199], [6.757, 2.332, 21.619], [6.721, 0.583, 23.572], [4.382, 7.622, 18.24], [7.896, 7.812, 15.987], [5.658, 2.259, 18.201], [8.026, 9.732, 17.732], [3.063, 5.716, 17.653], [3.284, 9.843, 15.524], [9.422, 7.6, 17.695], [9.438, 0.872, 16.247], [0.125, 1.853, 15.162], [7.176, 0.164, 14.616], [6.472, 3.658, 12.237], [5.328, 3.996, 16.289], [10.176, 3.742, 16.108], [4.503, 10.091, 12.074], [1.384, 0.27, 15.035], [6.52, 6.018, 15.987], [1.52, 5.04, 16.041], [0.033, 5.557, 10.777], [1.99, 3.081, 14.908], [6.596, 2.235, 16.177], [2.796, 3.549, 13.243], [0.429, 9.315, 13.368]]}, "run_times": ["melt and quench of 2 cells with the learned potential PET-MAD, 64 runs (165 atoms): 2,067 to 12,737 s each on 4 vCPUs (AMD EPYC, Intel Xeon).", "r²SCAN relaxation in VASP, 128 runs (165 atoms): 1,001 to 4,158 s each on 16 vCPUs (AMD EPYC, Intel Xeon).", "HSE06 single point in VASP, 4 runs (165 atoms): 1,374 to 1,859 s each on 16 vCPUs (AMD EPYC, Intel Xeon)."]}